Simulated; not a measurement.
{"formula": "Mn3Fe4", "space_group": "I4/mmm", "property": "magnetic moments under pressure", "method": {"name": "r²SCAN, from cells of slightly less and more volume with the shape and atoms relaxed, at 0 K", "program": "dft", "known_error": "In our tests of r²SCAN on three strongly magnetic metals, the net moment's fall with pressure was within 12% of the measured one in two of them, but three times too small in YFe₂, and in 29 crystals whose d ln m/d ln V was 1 or more, another meta-GGA found no magnetic order in half, and typically differed by a factor of two in the rest."}, "notes": ["r²SCAN can give V, Cr or Mn moments that are too large, or that the real metal lacks, and may then make it far too soft. In one test, on ten metals in which a third or more of the atoms were of those elements and had at least 1 μB, three bulk moduli were 24 to 43% below the measured ones, and the rest within 18%.", "The remaining notes are on the crystal's structure and ground state.", "r²SCAN puts the magnetic metals Cr, Fe and Co too low in energy beside many of their compounds, so one that has been made can seem unstable, most of all where that element is among its competing phases.", "r²SCAN can give a metal moments that are too large, or that the real one lacks, and can choose the wrong order.", "r²SCAN's large moments on Mn made several metals' volumes over 5% too large in our tests."], "caution": "Some of these results are doubtful; see the notes after them.", "values": {"log_moment_slope_with_log_volume": 0.86, "hydrostatic_bulk_modulus_GPa": 94.9}, "structure": {"cell": {"a": 2.986, "c": 19.833}, "sites": [["Mn", "2a", 0, 0, 0], ["Mn", "4e", 0, 0, 0.2858], ["Fe", "4e", 0, 0, 0.1381], ["Fe", "4e", 0, 0, 0.4243]], "relaxed_in": "r²SCAN", "starting_structure": "a calculated one from the Alexandria database"}, "ground_state": {"method": "r²SCAN", "program": "dft", "energy_above_hull_meV_per_atom": 62, "magnetic_order": "ferrimagnetic", "kind_of_order_is_decided_in_this_method": false}, "notes_on_the_results": {"notes": ["With 2% less and more volume (steps of 0.02 in ln V), and the shape and atoms relaxed, in the same magnetic order, the pressure changes by +1.98 and −1.81 GPa, which is a bulk modulus of 94.9 GPa. Each 1% of volume changes a by 0.41% and c by 0.19%.", "The integral of the spin density's size, which is 3.17 μB per atom, changes by −1.76% when squeezed and by +1.69% when stretched, so d ln m/d ln V is 0.86. The net moment changes by −0.128 and +0.119 μB per formula unit.", "Its elastic constants didn't settle whether the structure is mechanically stable, and these results are for it with its symmetry kept.", "The remaining notes are on the crystal's structure and ground state.", "The magnetic order is undecided, since most of the net moment is that of Mn spins, alone or in chains or layers, on which the other spins' couplings largely cancel, and no order was obtained that differs only in that these alternate.", "In its magnetic order, a distortion shifts atoms by up to 0.02 Å, which is averaged out in the structure that is given."]}, "run_times": {"this_property": ["r²SCAN relaxation in a fixed cell, 5 runs (7 atoms, 1,152 k-points, spin-polarised): from 21 s to 30 s (both of those: 5 steps) on 16 vCPUs (AMD EPYC), summing to 2.1 min."]}}